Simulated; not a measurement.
{"formula": "InGaP2", "space_group": "P-4m2", "property": "point defect", "of": {"defect": "Si on Ga's site"}, "method": {"name": "r²SCAN supercell at one k-point, searched from several starting structures in PBEsol, corrected for its size, and set against HSE06's band edges, with the energies of the states that are stable or nearly so from a larger supercell of 96 atoms", "program": "VASP 6.6.1, with our DFT code for the band edges and the permittivity, and pydefect 0.10.1 for the correction", "known_error": "Twenty donors' levels were 0.15 eV from measured ones on average, but the seven deeper than 0.1 eV were 0.4 off and the worst 1.4; formation energies were 0.5 eV off for Schottky and Frenkel pairs, nearly all in halides, and a like calculation of neutral oxygen vacancies was 0.8 eV off; those tests had no larger supercell."}, "notes": ["Charges from +1 to −1 were calculated, in a supercell of 48 atoms whose images lie 10.6 Å apart. There, at one mean-value k-point, away from Γ, VASP relaxed nine defect structures with PBEsol, and then, with r²SCAN, the best at each charge that the defect held. A relaxation stops, often at its first step in the second functional, once it is predicted to gain under 4 meV more in the first or 8 meV in the second, and that gain is counted. One that runs out of steps may have up to 50 meV left. The size correction (after Kumagai and Oba) uses a static permittivity of 12.2 to 12.3 by axis.", "A DX centre isn't ruled out, since the search has missed that deep state of charge −1 in other such donors. Only the nearest neighbours are listed, so longer bonds may be left out.", "The remaining notes are on the crystal's structure and ground state.", "The gap in r²SCAN is typically 20 to 30% too narrow, by our tests."], "caution": "Some of these results are doubtful; see the notes after them.", "structure": {"cell": {"a": 4.002, "c": 5.718}, "sites": [["In", "1a", 0, 0, 0], ["Ga", "1c", 0.5, 0.5, 0.5], ["P", "2g", 0, 0.5, 0.2714]], "relaxed_in": "r²SCAN", "starting_structure": "an ordered model of a disordered alloy, made by putting other elements into a structure from the Materials Project or the Crystallography Open Database and relaxing it with the learned potential PET-OMat"}, "values": {"host_band_gap_eV": 1.75, "stable_charges": [1, 0], "transition_levels": [{"charges": "+1/0", "above_valence_band_eV": 1.74, "below_conduction_band_eV": 0.01, "kind": "shallow donor"}], "formation_energy_with_fermi_level_at_valence_band_top_eV": {"+1": -0.7, "0": 1.04}, "formation_energy_with_fermi_level_in_mid_gap_eV": 0.17, "growth_for_these_energies": {"favours_the_defect": "most", "chemical_potentials_from_elements_at_0_K_eV": {"Si": 0.0, "Ga": -0.69}, "in_equilibrium_with": ["the phases into which the crystal would decompose, in its place", "solid InP from the Materials Project", "solid SiP from the Materials Project"]}}, "ground_state": {"method": "r²SCAN", "program": "our DFT code", "energy_above_hull_meV_per_atom": 29, "magnetic_order": "none"}, "notes_on_the_results": {"notes": ["Aligned by the mean electrostatic potential, HSE06's valence-band top lies 0.25 eV below r²SCAN's, and its conduction-band bottom 0.15 eV above r²SCAN's, whose gap is 1.35 eV with the supercell's settings. Unless it is said below, a deep level stays put while those edges move, so its depth changes by that edge's shift.", "With r²SCAN, VASP also relaxed the states that are stable or nearly so in a larger supercell, of 96 atoms whose images lie 14.0 Å apart, and corrected them likewise. That changed their energies by 0.00 eV at +1 and +0.11 eV at 0. The results include those changes, while the structures and any other state's energy are the first cell's. Counting from the valence-band top, the first cell alone gave (+1/0) shallow, about 0.012 eV from the conduction-band bottom by a hydrogen-like model.", "The level (+1/0) is shallow: no deeper state of its electron was found by a search that began in PBEsol, and a hydrogen-like model with a calculated band mass of 0.13 free-electron masses binds it by roughly 0.012 eV.", "At a charge of +1, it has 4 P at 2.30 Å, where Ga had 4 P at 2.39 Å.", "These energies put the crystal 29 meV per atom above its competing phases of other formulas, which is within the functional's error, so it is taken as level with them, which narrows the chemical potentials' range or fixes them.", "With the Fermi level at the valence-band top, the formation energy is 3.35 eV at a charge of −1. By these runs that charge is never stable, and in a larger cell the defect may not keep it.", "With the Fermi level less than 0.70 eV above the valence-band top its energy is below zero, so it would form until it had pushed the Fermi level back.", "The remaining notes are on the crystal's structure and ground state.", "Another structure of this formula, one from Alexandria in space group I-42d, lies 17 meV per atom below the crystal."]}, "run_times": {"this_property": ["Our DFT code, r²SCAN single point (4 atoms, 96 k-points): 8 s on 4 vCPUs (Intel Xeon Platinum 8488C).", "Our DFT code, HSE06 single point with band energies (4 atoms, 245 k-points, bands at 1 k-point): 27 s on 16 vCPUs (AMD EPYC).", "Our DFT code, r²SCAN single point with band energies (4 atoms, 245 k-points, bands at 4 k-points): 6 s on 4 vCPUs (AMD EPYC).", "Our DFT code, r²SCAN DFPT Γ-point phonons, permittivity and Born charges with their ground state (4 atoms, 256 k-points, 864-point k-mesh for the density and further k-points of its own for the field's response): 58 s on 4 vCPUs (Intel Xeon 6975P-C).", "pydefect, finite-size charge corrections, 11 runs: 2 s each on 4 vCPUs (AMD EPYC), summing to 22 s.", "Its runs, timed or not, include those on the perfect crystal, and any on an element, but not those behind its hull of competing phases."]}}